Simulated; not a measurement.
{"formula": "Rb2ZnCoF6", "space_group": "Fm-3m", "property": "refractive index and optical absorption", "method": {"name": "r²SCAN+U by independent particles, moved to HSE06's gap, without excitons, local fields, phonons or spin–orbit coupling", "program": "dft", "known_error": "We have no test on magnets, and in our tests on 54 other crystals with direct gaps over 1.2 eV, it missed the refractive index measured below the gap by 3% on average."}, "notes": ["In a magnet one shift for all transitions is crude, and those within an ion's own shell, which colour many such crystals, are missing. Its magnetic order, with its orbitals, has less symmetry than the given structure, and so adds to any difference between polarisations. Domains, or warmth, would average that part out.", "The onsets share the error of HSE06's gap. In our tests on 44 magnetic insulators of 3d metals, HSE06 missed the measured gap, mostly an edge of absorption, by 0.7 eV on average, and was usually too wide.", "The remaining notes are on the crystal's structure and ground state.", "In our tests on five chlorides and bromides, the gap in r²SCAN with a U was up to 1.5 eV too narrow. We have tested no fluoride, whose gap may be several eV too narrow.", "r²SCAN+U can choose the wrong magnetic order, or give one to a crystal that really has none.", "With a U, an order of the d orbitals can distort a crystal far more than it really does."], "structure": {"cell": {"a": 8.232}, "sites": [["Rb", "8c", 0.25, 0.25, 0.25], ["Zn", "4a", 0, 0, 0], ["Co", "4b", 0.5, 0.5, 0.5], ["F", "24e", 0.2491, 0, 0]], "relaxed_in": "r²SCAN+U (U = 2.3 eV on Co)", "starting_structure": "a calculated one from the Alexandria database"}, "values": {"refractive_index_at_long_wavelengths": 1.53, "electronic_permittivity": 2.34, "refractive_index_at_589_nm": 1.54, "abbe_number": 82, "onset_of_direct_absorption_at_1_per_μm_eV": 6.66, "onset_above_band_gap_eV": 1.49, "onset_of_direct_absorption_at_10_per_μm_eV": 7.36, "direct_absorption_at_589_nm_per_μm": 0, "efficiency_of_an_ideal_solar_cell_0.5_μm_thick_by_direct_absorption_percent": 0.0}, "ground_state": {"method": "r²SCAN+U", "program": "dft", "energy_above_hull_meV_per_atom": 2, "magnetic_order": "antiferromagnetic"}, "notes_on_the_results": {"notes": ["Every transition is moved up by 1.19 eV, which makes the least direct gap 5.19 eV, as in HSE06. The band gap in HSE06 is 5.17 eV, and without phonons nothing is absorbed between the two.", "The transition across r²SCAN+U's least direct gap is forbidden or nearly so: its Kane energy 2|p|²/m is under 0.01 eV. The first transition at that point whose mean Kane energy is 1 eV or more lies 2.88 eV higher.", "Direct absorption that is under 1 per μm, but can still matter in a thick piece, begins at the least direct gap of 5.19 eV.", "Some polarisation reaches 1 per μm at 6.64 eV, and at 6.77 eV all of them do, a spread of 0.13 eV.", "Up to 12 eV, the mean ε₂, smoothed by 0.1 eV, has peaks of 0.30 at 7.3 eV, 1.2 at 8.1 eV, 1.1 at 8.8 eV and 1.5 at 10.5 eV.", "The remaining notes are on the crystal's structure and ground state.", "The crystal's relaxation began in space group I4/mmm with 10 atoms in the primitive cell, and ended within 0.03 Å of the higher symmetry of space group Fm-3m."]}, "run_times": {"this_property": ["HSE06 single point with band energies (20 atoms, 24 k-points, bands at 4 k-points, spin-polarised): 96 s on 16 vCPUs (Intel Xeon).", "r²SCAN+U single point with independent-particle optics (20 atoms, 150 k-points, 75-point k-mesh for the optics, 159 bands, k·p interpolation between the k-points, spin-polarised): 2.7 min on 16 vCPUs (Intel Xeon).", "r²SCAN+U single point with independent-particle optics (20 atoms, 150 k-points, 1 k-point for the optics, 45 empty bands, spin-polarised): 96 s on 16 vCPUs (Intel Xeon).", "Together these used 94 vCPU-minutes."]}}